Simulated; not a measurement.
{"formula": "Hf2TiC2", "space_group": "C2/m", "property": "plasma frequency and Fermi velocity", "method": {"name": "r²SCAN", "program": "The DFT code and BoltzTraP2 26.3.1", "known_error": "In our tests on 28 metals, its plasma frequencies missed the measured ones by 13% in the median and were mostly too high, most of all in the magnets Fe and FeSn, at 1.7 and 2.6 times the measured."}, "notes": ["BoltzTraP2 interpolated the bands from 1077 irreducible k-points. The sums over the Fermi surface are at 300 K, without spin–orbit coupling. The plasma frequency is Drude's, unscreened. All electrons are taken to have one mean free path λ, which isn't calculated. Correlations that make electrons heavier are left out."], "structure": {"cell": {"a": 10.294, "b": 4.62, "c": 6.375, "beta": 112.37}, "sites": [["Hf", "4i", 0.016, 0, 0.251], ["Hf", "4i", 0.3318, 0, 0.9137], ["Ti", "4i", 0.347, 0, 0.4046], ["C", "4i", 0.1709, 0, 0.0887], ["C", "4i", 0.4957, 0, 0.7382]], "relaxed_in": "r²SCAN", "starting_structure": "a calculated one from the Alexandria database"}, "values": {"plasma_frequency_eV": 3.22, "rms_fermi_velocity_1e5_m_per_s": 4.14, "resistivity_times_mean_free_path_1e-16_ohm_m2": 20.7, "lowest_plasma_frequency_eV": 2.35, "highest_plasma_frequency_eV": 4.07, "resistivity_times_mean_free_path_along_best_axis_1e-16_ohm_m2": 14.3, "resistivity_times_mean_free_path_along_worst_axis_1e-16_ohm_m2": 36.4}, "ground_state": {"method": "r²SCAN", "program": "dft", "energy_above_hull_meV_per_atom": 50, "magnetic_order": "none"}, "notes_on_the_results": {"notes": ["The plasma frequency is 4.07 eV at 3° from a, 3.01 along b and 2.35 at 3° from the normal to the ab plane, with a root mean square of 3.22. On their own k-mesh, these sums have 0.33 states per eV and atom at the Fermi level.", "The resistivity times λ is 14.3 × 10⁻¹⁶ Ω m² at 2° from a, 21.0 along b and 36.4 at 2° from the normal to the ab plane, with a harmonic mean of 20.7."]}, "run_times": {"this_property": ["r²SCAN single point with band energies, 5 runs (10 atoms, 360 k-points): from 10 s (bands at 152 k-points) to 27 s (bands at 1,077 k-points) on 16 vCPUs (AMD EPYC), summing to 84 s.", "BoltzTraP2, band interpolation and Boltzmann transport, 3 runs (10 atoms, 5 bands): from 4 s (152 irreducible k-points) to 8 s (1,077 irreducible k-points) on 4 vCPUs (AMD EPYC), summing to 16 s.", "Together these used 23 vCPU-minutes."]}}